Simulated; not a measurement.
{"formula": "Hf7TiO16", "space_group": "P1", "property": "surface energy and band edges", "of": {"face": "(1 0 0)", "terminations": ["half a plane of O, with O at 0.21 Å and 2 O at 0.41 Å beneath it as cut", "half a plane of O, with 2 O at 0.86 Å beneath it as cut"]}, "method": {"name": "r²SCAN on a slab", "program": "dft"}, "notes": ["The cut leaves half of one plane on each side, and a face that ends in a whole plane can have very different values.", "The cut breaks 14.4 Hf–O (2.03 to 2.26 Å) and 2.2 Ti–O (2.03 Å) bonds per nm², for the two new faces together.", "The slab's two sides differ, so its energy and stress are their means, and any pair of numbers is in the order of the terminations.", "The slab is bare and stoichiometric. A learned potential (PET-OMat) chose its cut.", "The values leave out spin–orbit coupling.", "The remaining notes are on the crystal's structure and ground state.", "In a wide-gap oxide of Ti, V, Nb, Ta, Mo or W, the gap in r²SCAN is typically 0 to 15% below the measured edge of absorption, by our tests."], "caution": "Some of these results are doubtful; see the notes after them.", "values": {"mean_surface_energy_J_per_m2": null, "ionisation_energy_eV": null, "electron_affinity_eV": null}, "structure": {"cell": {"a": 7.06, "b": 7.124, "c": 7.235, "alpha": 118.87, "beta": 119.17, "gamma": 90.49}, "sites": [["Hf", "1a", 0, 0, 0], ["Hf", "1a", 0.0075, 0.5163, 0.0634], ["Hf", "1a", 0.0269, 0.5351, 0.5632], ["Hf", "1a", 0.4781, 0.4805, 0.4979], ["Hf", "1a", 0.4913, 0.5043, 0.9958], ["Hf", "1a", 0.5164, 0.0303, 0.5565], ["Hf", "1a", 0.9709, 0.9864, 0.4948], ["Ti", "1a", 0.5167, 0.0335, 0.071], ["O", "1a", 0.0901, 0.3517, 0.2545], ["O", "1a", 0.1578, 0.5201, 0.8902], ["O", "1a", 0.1704, 0.915, 0.8098], ["O", "1a", 0.2937, 0.1664, 0.6597], ["O", "1a", 0.3516, 0.706, 0.3921], ["O", "1a", 0.3646, 0.1249, 0.3001], ["O", "1a", 0.3793, 0.6273, 0.7487], ["O", "1a", 0.4819, 0.3355, 0.1593], ["O", "1a", 0.5891, 0.8594, 0.2433], ["O", "1a", 0.6491, 0.0246, 0.9026], ["O", "1a", 0.6568, 0.4096, 0.7998], ["O", "1a", 0.8001, 0.6686, 0.6678], ["O", "1a", 0.8363, 0.2129, 0.3938], ["O", "1a", 0.8638, 0.6293, 0.3029], ["O", "1a", 0.8755, 0.1294, 0.7555], ["O", "1a", 0.9851, 0.8443, 0.1669]], "relaxed_in": "r²SCAN", "starting_structure": "an ordered model of a disordered alloy, made by putting other elements into a structure from the Materials Project or the Crystallography Open Database and relaxing it with the learned potential PET-OMat", "slab": {"atoms": 144, "thickness_A": 17.5, "surface_cell": {"a": 7.23, "b": 12.48, "gamma": 91.6}}}, "ground_state": {"method": "r²SCAN", "program": "dft", "energy_above_hull_meV_per_atom": 38, "magnetic_order": "none"}, "notes_on_the_results": {"notes": ["As cut, the slab has an electric field inside, from a polar cut or from charge that passes between its sides, and it wasn't relaxed. Another termination of this face needn't have one. Such a field tilts a slab's levels, and makes its energy depend on its thickness. So its figures are unreliable, and none is given as a value."], "on_the_method": {"known_error": "None applies, since it gives no value."}}, "run_times": {"this_property": ["The learned potential PET-OMat, first guess at the structure, which DFT may not use (24 atoms): 14 s on 4 vCPUs (AMD EPYC).", "The learned potential PET-OMat, screening and relaxations of candidate slabs, 5 runs (at most 128 atoms): from 2.8 min to 6.6 min (both of those: 1 face) on 16 vCPUs, summing to 25 min.", "r²SCAN single point, 33 runs: from 23 s (96 atoms, 2 k-points, cell with vacuum) to 21 min (144 atoms, 40 k-points, cell with vacuum) on 16 vCPUs, summing to 2.6 h.", "r²SCAN single point, 7 runs: from 28 s (24 atoms, 45 k-points) to 4.4 min (96 atoms, 6 k-points, cell with vacuum) on 4 vCPUs, summing to 8.7 min.", "r²SCAN relaxation in a fixed cell (96 atoms, 6 k-points, cell with vacuum, 7 steps): 7 s on one H100 GPU.", "r²SCAN relaxation in a fixed cell (144 atoms, 6 k-points, cell with vacuum, 8 steps): 6.7 min on 16 vCPUs (Intel Xeon).", "r²SCAN single point with band energies (144 atoms, 6 k-points, bands at 17 k-points, cell with vacuum): 5.6 min on 16 vCPUs (AMD EPYC).", "r²SCAN single point with band energies (24 atoms, 3×3×3 k-mesh, bands at 1 k-point): 28 s on 4 vCPUs (AMD EPYC).", "HSE06 single point with band energies (24 atoms, 3×3×3 k-mesh, bands at 2 k-points): 59 s on 16 vCPUs (AMD EPYC).", "HSE06 single point (96 atoms, 2 k-points, cell with vacuum): 62 min on 16 vCPUs (AMD EPYC).", "Together these used 68 vCPU-hours and 7 s of an H100.", "These runs were for 12 cuts of its faces together."]}}